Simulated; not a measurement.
{"formula": "HfZrAu", "space_group": "I4mm", "property": "optical response and colour of a metal", "method": {"name": "r²SCAN", "program": "dft", "known_error": "In our tests on 21 metals, its reflectance near 633 nm missed the measured one by 4 percentage points in the median, but by 19 to 28 in copper, TiN and AuAl₂, and in an earlier test by 38 in VN."}, "notes": ["The spectrum is that of independent particles, without local fields or spin–orbit coupling. The free electrons' damping isn't calculated, but taken as 0.1 eV. The transitions between bands are smeared by 0.1 eV, and their lifetimes, which would smooth peaks and dips, are left out.", "A reflectance is a flat surface's at normal incidence, and the colour is that of its mirror reflection in daylight. They and ε are means over polarisations. The film is free-standing and has that mean ε, and the sunlight is AM1.5G. The sphere is far smaller than the wavelength, and a value for a range is a mean over photon energy. The dip is the lowest clear local minimum from 390 to 750 nm, and its place is only rough.", "r²SCAN puts the filled d bands of Au too high, so any transitions from them begin too low, in a true metal by some tenths of an eV.", "The lowest plasmon is taken as the first energy at which ε₁ rises through zero with an ε₂ under 2, or under 5 if that zero is sharp. The strongest peak of energy loss can lie far higher. Over 8 eV ε₁ often grazes zero, so the plasmon can be many eV wide, and another zero could have counted. Its energy hasn't been tested against measurement."], "values": {"unscreened_plasma_energy_of_free_electrons_eV": 3.62, "least_unscreened_plasma_energy_over_polarisations_eV": 3.18, "polarisation_of_plasmon_and_onset": "across c", "lowest_plasmon_eV": 13.48, "interband_onset_eV": null, "reflectance_percent": {"450 nm": 56, "550 nm": 55, "633 nm": 52, "650 nm": 50}, "permittivity_at_633_nm": {"ε1": 6.8, "ε2": 22}, "dip_in_reflectance": {"wavelength_nm": 660, "reflectance_percent": 50}, "interband_ε2": {"0.5 eV": 40, "0.75 eV": 47, "1 eV": 36, "1.25 eV": 26, "1.5 eV": 29, "2 eV": 23, "3 eV": 17, "5 eV": 9.4}, "colour_CIELAB": {"L*": 78, "a*": 1, "b*": -1, "C*": 2}, "sunlight_absorbed_by_an_opaque_piece_percent": 43, "daylight_through_a_10_nm_film_percent": 20, "width_of_hyperbolic_range_eV": 0.0, "absorption_of_a_small_sphere_in_water_um2_per_um3": {"400 to 700 nm": 13, "700 to 1350 nm": 4.7}, "mean_interband_ε2_from_800_to_2500_nm": 36}, "structure": {"cell": {"a": 3.265, "c": 11.676}, "sites": [["Hf", "2a", 0, 0, 0], ["Zr", "2a", 0, 0, 0.3218], ["Au", "2a", 0, 0, 0.6512]], "relaxed_in": "r²SCAN", "starting_structure": "a calculated one from the Open Quantum Materials Database"}, "ground_state": {"method": "r²SCAN", "program": "dft", "energy_above_hull_meV_per_atom": 0, "magnetic_order": "none"}, "notes_on_the_results": {"notes": ["The free electrons' plasma energy is 3.62 eV (3.8 across c and 3.2 along c). The plasmon is given for light polarised across c, where the crystal conducts best. That polarisation's ε₁ first rises through zero at 0.53 eV, but with an ε₂ of 37 that is too damped to count as a plasmon. The lowest zero that is sharp, or has little loss, is the plasmon at 13.48 eV.", "Up to 8 eV, the mean ε₂ of the transitions between bands has local peaks of 51 at 0.7 eV and 9.5 at 5.1 eV. For light polarised across c, the ε₂ of the transitions between bands is already over 1 at 0.3 eV, the lowest energy that is looked at, so no onset is given. A clear window, in which it stays under 1 just above the plasmon, is looked for only where the plasmon lies under 5 eV.", "At 633 nm, depending on the polarisation, it reflects 53% across c and 50% along c, a contrast of 3 points.", "The absorption of a small sphere of it in water has no strong, clear peak between 0.5 and 5 eV, but rises to 46 μm² per μm³ by 5 eV. The sphere's plasmon needs ε₁ near −3.5 and a small ε₂.", "From 0.72 eV to 1.86 eV, ε₁ is negative for one polarisation and positive for another, and that is the widest of several such stretches. But to count as hyperbolic it has to be larger in size than ε₂ in both, and no such range is 0.05 eV wide. Within that stretch it comes nearest at 1.79 eV, where ε is 6.3 + 22i across c and −5.0 + 16i along c."]}, "run_times": {"this_property": ["r²SCAN single point with independent-particle optics (3 atoms, 1,125 k-points, 29 empty bands, k·p interpolation between the k-points): 5.5 min on 4 vCPUs (AMD EPYC)."]}}